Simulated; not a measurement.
{"formula": "Lu3Al5O12", "space_group": "Ia-3d", "property": "vacancy", "of": {"defect": "Lu vacancy", "charge": 0}, "method": {"name": "r²SCAN supercell, relaxed in a fixed cell", "program": "dft", "known_error": "In 25 pure metals the vacancy's energy was 0.3 eV from the measured one on average and up to 1.1 eV off, and five vacancies other than O's in compounds with a gap were 0.2 to 1.1 eV too low; no alloy or metallic compound was checked, and of magnetic compounds only two oxides, whose O vacancies were 0.3 and 0.9 eV too high."}, "notes": ["It is in a supercell of 80 atoms that repeats every 10.3 Å.", "In the compound the chemical potential of Lu is at most its element's, and wherever it is lower, the vacancy costs less by as much.", "Only the neutral defect was calculated, though in a crystal with a gap a charged one may cost less.", "The remaining notes are on the crystal's structure and ground state.", "The gap in r²SCAN is typically 20 to 30% too narrow, by our tests."], "caution": "Some of these results are doubtful; see the notes after them.", "values": {"formation_energy_with_its_atom_put_in_its_element_eV": 14.85, "the_same_with_no_atom_moved_eV": 15.78, "element_as": "hcp Lu (space group P6_3/mmc, ferromagnetic in r²SCAN, unlike the real metal; the moments lower that metal by about 25 meV per Lu atom)", "change_of_net_moment_muB": 3.0}, "structure": {"cell": {"a": 11.898}, "sites": [["Lu", "24c", 0.125, 0, 0.25], ["Al", "16a", 0, 0, 0], ["Al", "24d", 0.375, 0, 0.25], ["O", "96h", 0.0298, 0.0522, 0.6495]], "relaxed_in": "r²SCAN", "starting_structure": "a calculated one from the Materials Project"}, "ground_state": {"method": "r²SCAN", "program": "dft", "energy_above_hull_meV_per_atom": 0, "magnetic_order": "none"}, "notes_on_the_results": {"notes": ["Relaxing moves the nearest atoms: 8 O by 0.14 Å outwards on average.", "The crystal's gap in r²SCAN is 5.29 eV, and the vacancy leaves 3.0 empty states in it, about 0.3 eV above the valence band (from 0.0 to 0.6 eV in this cell).", "Many real oxides, nitrides and halides trap a hole on one or two anions beside a cation's vacancy, and a functional without exact exchange tends to spread it. So such a vacancy's empty levels may lie much deeper in the gap, and nothing here shows that it is a shallow acceptor.", "A learned potential (PET-OMat) gave DFT its first guess. It also pushed the atoms around this vacancy to look for other minima, and the lowest that it reached in that way led DFT to a higher form. Four further starting structures for DFT had a new bond between two of the vacancy's anions. Those gave no clearly lower form. Also relaxed: the same site from a pushed guess, 0.69 eV higher (its largest move is O's 0.71 Å and its shortest new contact is O–O at 1.49 Å); the same site from a starting structure with bonded anions, 1.32 eV higher (its largest move is O's 0.71 Å, its shortest new contact is O–O at 1.45 Å and its highest filled level lies about 0.5 eV above the valence band)."]}, "run_times": {"this_property": ["The learned potential PET-OMat, relaxations of a supercell with a vacancy (79 atoms, 1 defect position): 58 s on 16 vCPUs (Intel Xeon).", "r²SCAN relaxation in a fixed cell, 13 runs (2×2×2 k-mesh): from 25 s (80 atoms, 4 steps) to 1.9 min (79 atoms, spin-polarised, 8 steps) on 16 vCPUs (AMD EPYC), summing to 12 min.", "r²SCAN single point, 18 runs (79 atoms, spin-polarised): from 27 s to 71 s (both of those: 2×2×2 k-mesh) on 16 vCPUs, summing to 14 min.", "r²SCAN single point, 2 runs (80 atoms): 15 s (2×2×2 k-mesh) and 28 s (3×3×3 k-mesh) on 4 vCPUs.", "Together these used 7.2 vCPU-hours.", "Its runs, timed or not, include those on the perfect crystal, but not any shared ones behind its element's energy."]}}